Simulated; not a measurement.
{"formula": "K2NaBO3", "space_group": "C2", "property": "spin–orbit splittings at the band edges", "method": {"name": "r²SCAN with spin–orbit coupling", "program": "dft", "known_error": "In our tests on 11 semiconductors with no atom heavier than tellurium, r²SCAN's split-off energies were typically 5% under the measured ones (in Carrier and Wei, arXiv:cond-mat/0403409), while its gaps are usually too narrow, and its spin splittings have had only one test against measurement (Sakano et al., arXiv:1205.3005)."}, "notes": ["The bands, and so the gap, were made self-consistent with spin–orbit coupling, with no atom moved.", "Coordinates of k are in the reciprocal axes of the conventional cell.", "The remaining notes are on the crystal's structure and ground state.", "The gap in r²SCAN is typically 20 to 30% too narrow, by our tests."], "caution": "The crystal's structure or ground state is in some doubt; see the notes after the results.", "structure": {"cell": {"a": 9.371, "b": 6.473, "c": 7.243, "beta": 101.33}, "sites": [["K", "2a", 0, 0, 0], ["K", "2b", 0, 0.3367, 0.5], ["K", "4c", 0.1713, 0.81, 0.6399], ["Na", "4c", 0.138, 0.4866, 0.9301], ["B", "4c", 0.1955, 0.737, 0.2384], ["O", "4c", 0.0732, 0.6172, 0.2437], ["O", "4c", 0.2114, 0.9354, 0.3112], ["O", "4c", 0.196, 0.1595, 0.8494]], "relaxed_in": "r²SCAN", "starting_structure": "a calculated one from the Open Quantum Materials Database"}, "values": {"r²SCAN_gap_without_the_coupling_eV": 3.58, "r²SCAN_gap_with_the_coupling_eV": 3.58, "valence_top_at": "zone-boundary point k = (1, 0, 0)", "conduction_bottom_at": "Γ", "valence_spin_splitting_meV": 0, "valence_spin_splitting_coefficient_α_eV_Å": "under 0.05", "conduction_spin_splitting_meV": 0, "conduction_spin_splitting_coefficient_α_eV_Å": "under 0.05"}, "ground_state": {"method": "r²SCAN", "program": "dft", "energy_above_hull_meV_per_atom": 16, "magnetic_order": "none"}, "notes_on_the_results": {"notes": ["Without the coupling, neither edge is a threefold level that lies clear of the other bands, so no split-off energy is given.", "Spins at the valence edge: the band's two branches lie within 1 meV of each other. Near the zone-boundary point k = (1, 0, 0) they have no splitting that is linear in k, or one with a coefficient under 0.05 eV Å.", "Spins at the conduction edge: the band's two branches lie within 1 meV of each other. Near Γ they have no splitting that is linear in k, or one with a coefficient under 0.05 eV Å.", "The remaining notes are on the crystal's structure and ground state.", "The crystal's relaxation moved far from the starting structure."]}, "run_times": {"this_property": ["r²SCAN+SOC single point with band energies (14 atoms, 48 k-points, with a search for the band edges over many further k-points): 24 s on 16 vCPUs (Intel Xeon)."]}}